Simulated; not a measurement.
{"material": "A free film of polar orthorhombic (Pmn2₁) HfO2 with (011) faces, 8 layers of cations thick, at its crystal's own lattice, bare", "series": ["A free film of HfO2 with faces that come from the fluorite cube's {111}, 8 layers of cations thick, at its crystal's own lattice, bare. What changes is the phase and its face.", "A free film of polar orthorhombic (Pmn2₁) HfO2 with (011) faces, at its crystal's own lattice, bare. What changes is the thickness."], "method": "Plane-wave PAW DFT in VASP 6.6.1, with static nuclei and a 600 eV cutoff, on a neutral periodic film of Hf32O64 with 14 Å of vacuum and a dipole correction. It was cut from the crystal's r²SCAN+rVV10 structure (indexed on a cell of 3.406, 5.131 and 3.787 Å at 90.0°, 90.0° and 90.0°), with a face of 6.811 × 7.230 Å at 61.9°. Energies are on a 1×2 k-mesh that is shifted off Γ. Levels are on a 2×2 one with Γ, which can miss a band's edge, and so are HSE06's energies, as differences from r²SCAN+rVV10's. One-shot HSE06 is HSE06's energy and levels on r²SCAN+rVV10's orbitals, without self-consistency. There is no vibrational energy, substrate or electrode. The learned potential PET-MAD, with an electrostatic term of ours, relaxed 456 arrangements of a face on 1 cut between the layers of cations, with the inside held, and then 26 whole films. It also relaxed 1 start made from the forms that like films take at another thickness or strain, in a smaller cell or in a like compound. With steps from PET-MAD, r²SCAN+rVV10 relaxed 4 structures, and this is the lowest. The others ended +0.00, +4.27 and +4.27 eV from it. One that only DFT keeps may have little or no barrier against leaving its phase. No larger cell was searched, and no other phase unless this film or a like one fell into it. Every atom was free, with no symmetry. The other functionals' values are single points on that structure and on its crystal's. By our own marks, a film keeps its phase if at most a twentieth of its middle layers' bonds break, as few are new, and as vectors they lie within 0.35 Å of the crystal's on average. A bond that moves by over 1.2 Å counts as broken.", "known_errors": ["r²SCAN+rVV10's bare surface energies, as means over Wulff shapes, against 17 measured on oxides, nearly all by calorimetry on powders: 28% off on average (our mark is 25%), and 7 are too large in size; the changes between them are 79% off (mark 50%), and 37 of 49 go the right way. This missed our marks. The measurements disagree too: monoclinic ZrO2 has 3.45 J/m² by its heat of solution (Radha et al., 2009), and 1.93 by that of adsorbing water (Drazin and Castro, 2015).", "r²SCAN+rVV10's shifts of the outer atoms, against 18 from diffraction on TiO2, Al2O3, MgO and ZnO: 64% off on average (our mark is 40%), and 12 are too large in size; 16 of 18 have the right sign. This missed our marks.", "The crystals' ionisation energies in HSE06, one-shot or self-consistent, against 9 from photoemission on oxides and GaN: 7% off on average (our mark is 10%), and 3 are too large in size; the changes between them are 71% off (mark 50%), and 24 of 27 go the right way. This missed our marks.", "A search with twice the effort, from another seed, found a lower form, by over 0.02 J/m², in 0 of 40 bare films that keep their phase. The largest gain was 0.00 J/m², or 0% of their mean surface energy.", "The records give the forms so found, but a film with no such start may have missed as much.", "In PBEsol, Quantum ESPRESSO's energies for each area differ from VASP's by 1.1% on average, in 82 of our bare films.", "On average over the 348 of our bare HfO2 films that had both, one-shot HSE06 differs from self-consistent HSE06 by 0.3% in the energy for each area, +0.05 eV (+0.6%) in the ionisation energy and +0.13 eV (+2.5%) in the gap.", "Another code, our DFT code, with its own PAW files, puts the polar, antipolar and tetragonal crystals' r²SCAN+rVV10 energies over the monoclinic's within 2.1 meV per cation of VASP's, and within 3.5%."], "doubts": ["Some of these results are doubtful; see the notes after them."], "thickness_at_the_crystal's_density_nm": 2.44, "r²SCAN+rVV10_phase": "Of the 134 bonds that its middle has as cut, it has broken 20, and it has made 9 new. As vectors they lie 0.73 Å from the crystal's. The coordination there is 6.7. So it has left its phase, as it was cut. Of the compound's crystals that we calculated, each turned and strained to fit, the nearest to its middle is monoclinic (P2₁/c), with the atoms a root-mean-square 0.03 Å off, and the next is non-polar orthorhombic (Pbcn), at 0.42 Å.", "energies": {"about": "The film's energy over that of its crystal, for the area of its two faces, so it's their mean.", "excess_energy_J_per_m2": {"r²SCAN+rVV10": 1.021, "r²SCAN": 0.69, "PBEsol": 0.667, "LDA": 0.961, "one-shot HSE06": 0.482, "spread_as_percent_of_the_main_value": 53}, "the_compound's_usual_phase": "monoclinic (P2₁/c)", "the_film's_energy_over_that_phase's_crystal_meV_per_cation": {"r²SCAN+rVV10": 283.0, "r²SCAN": 241.9, "PBEsol": 228.1, "LDA": 263.8, "one-shot HSE06": 217.8}, "its_own_crystal's_part_of_that_meV_per_cation": {"r²SCAN+rVV10": 109.9, "r²SCAN": 125.0, "PBEsol": 115.1, "LDA": 101.0, "one-shot HSE06": 136.2}}, "r²SCAN+rVV10_stress": {"about": "The film's stress beyond its crystal's, as the mean of its two faces. It's positive where a face would shrink, and x is along the cell's first axis.", "excess_stress_N_per_m": {"xx": 8.34, "yy": -4.65, "xy": 3.06}}, "r²SCAN+rVV10_polarisation": {"the_crystal's_bound_charge_by_formal_charges": "1.33 e on each face of the cell (49 μC/cm²), positive on the top"}, "levels_eV": {"the_top's_vacuum_over_the_bottom's": {"r²SCAN+rVV10": 0.0, "r²SCAN": 0.0, "PBEsol": 0.0, "LDA": 0.0}, "about_the_edges": "Against the vacuum beside each face. The film's own edges are its last filled and first empty levels, wherever in the film they lie.", "the_film's_own_edges": {"r²SCAN+rVV10": {"top": {"ionisation_energy": 6.77, "electron_affinity": 2.59}, "bottom": {"ionisation_energy": 6.77, "electron_affinity": 2.59}, "gap": 4.18}, "one-shot HSE06": {"top": {"ionisation_energy": 7.53, "electron_affinity": 2.13}, "bottom": {"ionisation_energy": 7.53, "electron_affinity": 2.13}, "gap": 5.4}}}, "r²SCAN+rVV10_structure": {"about": "Coordinations are Hoppe's effective ones, with their weighted bond lengths. An anion's charge is Bader's, with its hydrogens'. A face's anions are those down to 1.2 Å under its outer layer of cations.", "space_group_within_0.05_A": "P-1", "its_cut_leaves_two_like_faces": false, "the_crystal": {"coordination": 6.7, "bond_A": 2.128, "bader_charge_e": 2.66, "anions": ["4 O on 3 cations at 2.09 Å, -1.32 e", "4 O on 4 cations at 2.19 Å, -1.35 e"]}, "layers_of_cations_from_the_top": {"coordination": [5.8, 6.7, 6.7, 6.7, 6.7, 6.7, 6.7, 5.8], "bond_A": [2.104, 2.121, 2.121, 2.121, 2.121, 2.121, 2.121, 2.104], "bader_charge_e": [2.63, 2.66, 2.66, 2.66, 2.66, 2.66, 2.66, 2.63]}, "spacings_between_them_A": [3.158, 3.144, 3.144, 3.142, 3.144, 3.144, 3.158], "their_changes_from_the_crystal's_percent": [3.6, 3.2, 3.2, 3.1, 3.2, 3.2, 3.6], "each_face's_anions_and_any_foreign_ones_inside": {"top": ["1 O on 2 cations at 1.98 Å, -1.22 e", "4 O on 3 cations at 2.13 Å, -1.33 e", "2 O on 4 cations at 2.19 Å, -1.35 e"], "bottom": ["1 O on 2 cations at 1.98 Å, -1.22 e", "4 O on 3 cations at 2.13 Å, -1.33 e", "2 O on 4 cations at 2.19 Å, -1.35 e"]}, "cell_A": [[6.811, 0.0, 0.0], [3.406, 6.378, 0.0], [0.0, 0.0, 38.5]], "fractional_positions": {"O": "0.7001 0.2633 0.8180; 0.0822 0.3905 0.8068; 0.6157 0.9017 0.8043; 0.3144 0.5669 0.7932; 0.0499 0.9326 0.7880; 0.7245 0.5774 0.7672; 0.2799 0.1009 0.7622; 0.6370 0.2224 0.7535; 0.0150 0.6446 0.7367; 0.3765 0.7529 0.7273; 0.9323 0.2756 0.7217; 0.6162 0.9233 0.7090; 0.3413 0.3024 0.6988; 0.0239 0.9479 0.6866; 0.5799 0.4744 0.6817; 0.9459 0.5901 0.6722; 0.3186 0.0000 0.6546; 0.6784 0.1219 0.6449; 0.2384 0.6437 0.6397; 0.9181 0.2931 0.6280; 0.6446 0.6679 0.6170; 0.3250 0.3163 0.6050; 0.8844 0.8390 0.6001; 0.2426 0.9619 0.5903; 0.6230 0.3639 0.5729; 0.9809 0.4865 0.5633; 0.5405 0.0095 0.5583; 0.2211 0.6581 0.5467; 0.9467 0.0330 0.5350; 0.6273 0.6816 0.5234; 0.1869 0.2044 0.5184; 0.5447 0.3280 0.5086; 0.9258 0.7284 0.4914; 0.2836 0.8518 0.4816; 0.8432 0.3748 0.4765; 0.5238 0.0234 0.4650; 0.2494 0.3982 0.4533; 0.9300 0.0468 0.4417; 0.4896 0.5698 0.4367; 0.8473 0.6927 0.4271; 0.2281 0.0942 0.4097; 0.5862 0.2173 0.3999; 0.1456 0.7400 0.3950; 0.8260 0.3884 0.3830; 0.5524 0.7633 0.3719; 0.2322 0.4126 0.3603; 0.7922 0.9345 0.3550; 0.1518 0.0566 0.3454; 0.5249 0.4659 0.3278; 0.8908 0.5818 0.3183; 0.4467 0.1084 0.3133; 0.1295 0.7539 0.3013; 0.8544 0.1329 0.2910; 0.5384 0.7807 0.2783; 0.0941 0.3034 0.2727; 0.4555 0.4119 0.2632; 0.8343 0.8329 0.2466; 0.1908 0.9552 0.2378; 0.7462 0.4787 0.2328; 0.4210 0.1235 0.2121; 0.1565 0.4889 0.2067; 0.8550 0.1543 0.1957; 0.3885 0.6656 0.1932; 0.7706 0.7930 0.1820", "Hf": "0.4515 0.2410 0.7949; 0.9612 0.6903 0.7876; 0.9085 0.2503 0.7814; 0.4004 0.7962 0.7806; 0.7427 0.6073 0.7125; 0.2594 0.0680 0.7068; 0.6962 0.1618 0.7021; 0.2201 0.6149 0.6951; 0.0420 0.9790 0.6311; 0.5658 0.4299 0.6243; 0.9980 0.5302 0.6203; 0.5206 0.9823 0.6141; 0.3440 0.3437 0.5494; 0.8678 0.7956 0.5428; 0.3000 0.8956 0.5389; 0.8244 0.3472 0.5321; 0.6462 0.7092 0.4679; 0.1705 0.1607 0.4611; 0.6027 0.2607 0.4571; 0.1266 0.7127 0.4506; 0.9500 0.0741 0.3859; 0.4727 0.5261 0.3796; 0.9047 0.6265 0.3757; 0.4286 0.0774 0.3688; 0.2505 0.4414 0.3049; 0.7745 0.8944 0.2979; 0.2113 0.9883 0.2932; 0.7279 0.4489 0.2875; 0.0703 0.2599 0.2194; 0.5623 0.8057 0.2185; 0.5096 0.3658 0.2124; 0.0193 0.8150 0.2051"}}, "notes_on_the_results": {"doubts": ["This film has left the phase that it was cut from, so its values are those of what it became, and its energy for each area isn't that phase's surface energy. ", "The electrons of 1 other start didn't converge, so a lower form may have been missed."]}, "run_times": ["a crystal's r²SCAN+rVV10 relaxation in VASP, with steps from PET-MAD, 6 runs (12 atoms): 264 to 519 s each on 8 vCPUs (AMD EPYC).", "a search of the faces with the learned potential PET-MAD, 2 runs (96 atoms): 483 to 1,301 s each on 16 vCPUs (AMD EPYC).", "a film's r²SCAN+rVV10 relaxation in VASP, with steps from PET-MAD, 13 runs (96 atoms): 494 to 12,034 s each on 32 vCPUs (AMD EPYC, Intel Xeon).", "a film's relaxation in VASP, with steps from PET-MAD, with no result, 2 runs: 7,738 to 8,977 s each on 32 vCPUs (AMD EPYC).", "relaxations with the learned potential PET-MAD (96 atoms): 108 s on 8 vCPUs (AMD EPYC).", "a film's single points in VASP, in r²SCAN+rVV10, r²SCAN, PBEsol and the LDA, with Bader's charges by critic2 (96 atoms): 1,202 s on 32 vCPUs (Intel Xeon).", "a film's one-shot HSE06 single point in VASP, after one in r²SCAN+rVV10 (96 atoms): 2,556 s on 32 vCPUs (AMD EPYC).", "a crystal's single points in VASP, in r²SCAN+rVV10, r²SCAN, PBEsol and the LDA, with Bader's charges by critic2, 2 runs (12 atoms): 158 to 302 s each on 8 vCPUs (AMD EPYC, Intel Xeon).", "a crystal's one-shot HSE06 single point in VASP, after one in r²SCAN+rVV10, 3 runs (12 atoms): 135 to 183 s each on 8 vCPUs (AMD EPYC).", "a crystal's r²SCAN+rVV10 relaxation in VASP, with steps from PET-MAD, 3 runs (12 to 24 atoms): 415 to 482 s each on 16 vCPUs (AMD EPYC).", "a crystal's single points in VASP, in r²SCAN+rVV10, r²SCAN, PBEsol and the LDA, with Bader's charges by critic2 (12 atoms): 176 s on 16 vCPUs (AMD EPYC)."]}